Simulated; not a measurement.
{"formula": "Mg6GeO8", "space_group": "Fm-3m", "property": "point defect", "of": {"defect": "Mg on Ge's site"}, "method": {"name": "HSE06 supercell at one k-point, with the atoms held where r²SCAN left them after a search in PBEsol, and corrected for its size", "program": "VASP 6.6.1, with our DFT code for the band gap and the permittivities, and pydefect 0.10.1 for the correction", "known_error": "This sort of defect wasn't checked systematically, but donors' levels deeper than 0.1 eV were 0.3 eV from measured ones on average, and anion vacancies' 0.5 eV; it binds localised holes less deeply than our study in r²SCAN, by up to 2 eV in the widest gaps."}, "notes": ["Only the nearest neighbours are listed, so longer bonds may be left out.", "The remaining notes are on the crystal's structure and ground state.", "The gap in r²SCAN is typically 20 to 30% too narrow, by our tests."], "caution": "Some of these results are doubtful; see the notes after them.", "values": {"host_band_gap_eV": 6.18, "stable_charges": [0, -1, -2], "further_charges_may_be_stable": true, "transition_levels": [{"charges": "0/-1", "above_valence_band_eV": null, "below_conduction_band_eV": null}, {"charges": "-1/-2", "above_valence_band_eV": 1.93, "below_conduction_band_eV": 4.26}]}, "structure": {"cell": {"a": 8.386}, "sites": [["Mg", "24d", 0, 0.25, 0.25], ["Ge", "4a", 0, 0, 0], ["O", "8c", 0.25, 0.25, 0.25], ["O", "24e", 0.2274, 0, 0]], "relaxed_in": "r²SCAN", "starting_structure": "a calculated one from the Alexandria database"}, "ground_state": {"method": "r²SCAN", "program": "our DFT code", "energy_above_hull_meV_per_atom": 11, "magnetic_order": "none"}, "notes_on_the_results": {"notes": ["Charges from +2 to −2 were calculated, in a supercell of 90 atoms whose images lie 10.3 Å apart. There, at one mean-value k-point, away from Γ, VASP relaxed 15 defect structures with PBEsol, and then, with r²SCAN, the best at each charge that the defect held. A relaxation stops, often at its first step in the second functional, once it is predicted to gain under 4 meV more in the first or 8 meV in the second, and that gain is counted. One that runs out of steps may have up to 50 meV left. The size correction (after Kumagai and Oba) uses a static permittivity of 8.7.", "VASP then ran HSE06 on two of the defect's structures and on the perfect cell, with the atoms held. Those are the states that were stable in r²SCAN or might become so, and the hybrid hasn't tested any other charge. The valence-band top is the perfect cell's highest level, moved by r²SCAN's step from its k-point to the true top, and the gap of 6.2 eV is HSE06's by our DFT code.", "As the Fermi level rises through the gap, the defect's charge goes from 0 to −1, then −2. (0/−1) isn't settled: at a charge of 0, a further hole may well be held like the one before it, but this method can't show by how much. (−1/−2) lies 1.93 eV above the valence-band top and 4.26 eV below the conduction-band bottom. It isn't known whether the defect can turn positive.", "Counting from the valence-band top, the study from r²SCAN's energies, in the same gap, has (0/−1) not settled; (−1/−2) at 2.81 eV. That study's energy at a charge of −1 isn't plain r²SCAN's, whose self-interaction tends to spread a carrier. The trapped hole's energy is taken from its orbital, as calculated in the same structure without that carrier.", "At a charge of −2, it has 6 O at 2.04 Å, where Ge had 6 O at 1.91 Å. At a charge of −1, with one unpaired electron and 74% of the atoms' spin on one O, it has 6 O at 1.97 to 2.22 Å, where Ge had 6 O at 1.91 Å.", "With self-interaction taken out, the study in r²SCAN traps a hole 2.81 eV from the valence-band top, at a charge of −1. Methods can differ by half an eV or more on such a carrier, even on one structure.", "HSE06 often makes so wide a gap too narrow, by a few tenths of an eV or, in the widest, by over 2 eV, so levels may lie further from one edge or both than is given, and one just inside the true gap may be missed."]}, "run_times": {"this_property": ["Our DFT code, r²SCAN single point (15 atoms, 4×4×4 k-mesh): 4 s on 4 vCPUs (AMD EPYC).", "Our DFT code, HSE06 single point with band energies (15 atoms, 4×4×4 k-mesh, bands at 1 k-point): 19 s on 16 vCPUs (AMD EPYC).", "Our DFT code, r²SCAN single point with band energies (15 atoms, 5×5×5 k-mesh, bands at 4 k-points): 4 s on 4 vCPUs (AMD EPYC).", "Our DFT code, r²SCAN DFPT Γ-point phonons, permittivity and Born charges with their ground state (15 atoms, 4×4×4 k-mesh, further k-points of its own for the field's response): 16 s on 16 vCPUs (AMD EPYC).", "pydefect, finite-size charge corrections, 24 runs: 2 to 3 s each on 4 vCPUs (AMD EPYC), summing to 70 s.", "Its runs, timed or not, include those on the perfect crystal, and the semilocal search for the defect's structures."]}}